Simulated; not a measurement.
{"material": "amorphous Hf₆₅Ba₃₅ oxide", "nominal_atomic_percent": {"Ba": 13.21, "Hf": 24.53, "O": 62.26}, "how_its_cells_were_made": "The learned potential PET-MAD-S 1.6 cooled 6 melts of about 98 atoms (starting temperature 4400 to 4500 K) at 97 to 99 K/ps, with its pressure corrected to DFT's, to 45% of their starting temperature, and then to 300 K in a few ps. VASP, in r²SCAN+rVV10 without spin, then relaxed each glass's atoms and volume at 0 K. Springs kept the hot anions from pairing. So fast a quench leaves more disorder than a real glass has, and the composition may really crystallise or unmix.", "cell": "Number 3 of 6. One cell's values scatter about the glass's.", "atoms_in_the_cell": {"Ba": 13, "Hf": 25, "O": 63}, "structure": {"method": "A learned potential's quench, last relaxed in r²SCAN+rVV10 by our DFT code.", "cubic_cell_side_angstrom": 11.658, "positions_angstrom": {"Ba": [[4.84, 1.54, 3.4], [2.2, 5.78, 8.13], [1.04, 3.22, 1.59], [9.86, 2.38, 7.39], [1.55, 7.87, 11.47], [3.08, 11.65, 10.75], [5.75, 1.59, 7.71], [6.87, 0.3, 11.41], [10.52, 8.92, 2.78], [2.15, 3.69, 5.17], [10.81, 11.15, 10.37], [9.37, 1.65, 3.48], [2.14, 7.37, 4.52]], "Hf": [[7.04, 10.37, 2.9], [9.48, 3.34, 11.17], [4.13, 5.42, 1.71], [5.37, 5.84, 6.66], [2.38, 1.1, 7.15], [10.04, 5.76, 1.33], [8.13, 7.89, 11.45], [11.3, 8.33, 7.56], [1.04, 2.71, 9.53], [1.66, 10.95, 2.14], [7.34, 3.83, 5.31], [5.11, 8.22, 8.93], [7.8, 10.14, 8.69], [7.28, 4.19, 1.6], [10.68, 5.25, 4.5], [8.35, 7.06, 6.51], [8.95, 10.24, 5.73], [7.31, 7.09, 3.48], [10.42, 5.74, 9.24], [4.14, 9.06, 2.28], [0.16, 11.42, 5.42], [7.15, 5.5, 9.63], [5.76, 9.37, 5.69], [2.46, 9.65, 7.81], [4.41, 3.4, 10.95]], "O": [[1.48, 8.05, 6.9], [3.02, 4.35, 2.85], [4.77, 6.26, 8.51], [0.18, 7.14, 9.26], [9.64, 3.7, 1.51], [8.86, 4.21, 9.44], [10.13, 6.57, 7.36], [5.76, 10.9, 4.35], [5.95, 10.04, 9.32], [9.93, 0.28, 5.96], [7.43, 5.58, 7.64], [6.05, 5.89, 2.3], [0.55, 5.66, 5.58], [11.39, 3.54, 3.82], [5.64, 10.09, 1.45], [3.22, 8.63, 9.48], [5.79, 4.07, 9.72], [7.67, 2.08, 6.04], [6.86, 6.04, 5.19], [11.39, 6.23, 2.69], [8.54, 5.63, 2.7], [8.91, 10.62, 3.77], [5.59, 3.91, 6.34], [8.83, 6.93, 9.78], [9.31, 6.99, 4.69], [3.35, 7.27, 1.93], [7.14, 10.63, 6.73], [5.39, 8.29, 3.88], [2.92, 9.82, 0.88], [0.18, 11.46, 3.47], [7.82, 8.48, 2.0], [2.49, 1.0, 1.81], [7.61, 8.69, 5.01], [0.69, 1.57, 6.07], [8.47, 9.63, 10.61], [3.75, 1.56, 5.84], [5.29, 3.65, 1.09], [9.12, 8.98, 7.49], [7.73, 2.71, 0.17], [10.98, 2.12, 10.8], [9.98, 7.61, 0.57], [8.43, 0.26, 9.01], [1.84, 10.84, 6.28], [3.43, 5.21, 11.53], [10.84, 5.03, 11.24], [7.1, 3.27, 3.41], [0.49, 9.76, 8.65], [4.2, 8.98, 6.94], [0.91, 0.9, 8.88], [2.49, 2.96, 8.1], [2.75, 9.85, 3.48], [9.24, 4.33, 5.61], [6.46, 7.94, 7.22], [3.59, 5.91, 5.89], [0.28, 10.25, 0.88], [7.3, 0.49, 2.24], [7.97, 5.52, 0.11], [4.92, 1.55, 10.51], [6.36, 7.37, 10.39], [11.63, 4.19, 8.66], [3.41, 11.42, 8.27], [2.4, 2.74, 10.95], [10.94, 9.49, 5.69]]}}, "density": {"method": "The volume that VASP's r²SCAN+rVV10 gave after the learned potential's quench.", "known_error": "It was 4% from the measured density (root mean square) in 45 oxide glasses and dense films.", "g_per_cm3": 7.6}, "thermal_conductivity": {"method": "Calculated by the harmonic theory of Allen and Feldman, in r²SCAN+rVV10 without spin, by our plane-wave PAW DFT code. That relaxed the cell's atoms again at its volume, to 0.003 eV/Å, and found its force constants by perturbation theory, at 500 eV and Γ. They were interpolated to 4×4×4 wavevectors, with the long-ranged forces of the Born charges. A mode's diffusivity sums its couplings to the others by the heat flux, and we gave that sum's delta function a Gaussian's standard deviation of 0.89 meV, which is four spacings of the lower half of the modes. The modes have Bose–Einstein statistics, and the structure is frozen at every temperature. Anharmonicity, the long free paths of sound waves, any electrons' heat and a film's interfaces are left out.", "known_error": "It usually reads low, and it failed its check on films. For about 55 bulk oxide glasses at room temperature, it gave a median 0.8 of the measured value, and 0.65 to 1.1 for eight in ten. About a quarter of those were measured as diffusivities, which we multiplied by our own heat capacities. For 19 oxide and nitride films the median was 0.8 too, but that range was 0.5 to 1.6, and it predicted the changes between one laboratory's films no better than assuming none. In–Zn and In–Ga–Zn oxides read 0.45 to 0.75, and no oxide of Hf or Zr could be checked. Other temperatures are nearly unchecked, and the cold values can be much lower still, as Si₃N₄'s was at 100 K.", "cautions": ["Some of these results are doubtful; see the notes after them."], "at_300_k_w_per_m_k": 0.567, "along_x_y_and_z_at_300_k_w_per_m_k": [0.589, 0.529, 0.582], "by_temperature_w_per_m_k": {"100 K": 0.323, "150 K": 0.415, "200 K": 0.483, "250 K": 0.532, "300 K": 0.567, "400 K": 0.61, "500 K": 0.633, "600 K": 0.647}, "notes_on_the_results": {"cautions": ["In this cell, some interpolated modes away from Γ are imaginary, and are left out."]}}, "dielectric_response": {"method": "Perturbation theory in r²SCAN+rVV10 by our DFT code, on a shifted 2×2×2 mesh, with the ions' part from the harmonic modes at Γ. One soft mode can dominate that part in a cell.", "known_error": "These weren't themselves checked against measurements. In 356 oxide cells both constants were a median 2% above those of a method in VASP, whose static constant erred by about 25% against measured oxides. That one was 1.6 to 1.8 times too high for five of nine films with much La or Zr, and only 0.4 to 0.6 of the four highest measured constants, those of Nb₂O₅, SrTa₂O₆, LaLuO₃ and a bismuth borate.", "electronic_dielectric_constant": 3.78, "static_dielectric_constant": 17.3, "mean_born_charges_e": {"Ba": 2.8, "Hf": 4.49, "O": -2.36}}, "run_times": ["r²SCAN+rVV10 relaxation, perturbation theory with a field and Allen–Feldman sums in our DFT code (101 atoms): 1,352 s on 16 vCPUs (AMD EPYC)."]}